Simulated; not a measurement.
{"formula": "La2ZrCo9", "space_group": "R-3m", "property": "orbital make-up of the electronic states", "method": {"name": "r²SCAN, with Löwdin's projections of the states", "program": "our DFT code", "known_error": "In our tests on 61 crystals, our DFT code and VASP agreed within 0.05 eV on a centre and 1 point on a share nine times in ten, but another choice of orbitals often changes a share by 10 to 60% of itself, and typically moves a centre by 0.1 eV, or by 0.3 for an early metal's d and 0.7 for a metal's p."}, "notes": ["Our DFT code projects the states on free atoms' orbitals, made orthogonal by Löwdin's method, and our own script averages over energy, so counts and shares are approximate.", "A shell's centre is the mean energy of the middle 80% of its filled states, over all its element's atoms, and its marks are the means around their 10% and 90% points. Its count includes its share of the bonds, so a formally empty shell has one too.", "Energies are from the Fermi level, and states are counted down to −12 eV, or −17 for La 5d and Zr 4d. A shell may have gaps between its marks, so its centre is a mean and needn't be a level. Weight in a distant band can pull a mark far out, and the centre too.", "Densities of states are of both spins, and are converged to about 5%, except beside narrow peaks and in dips. Those at the Fermi level are averaged over about 0.1 eV, so beside a steep edge they take in its tail.", "The rest of the states lies in shells that aren't named, such as most elements' outer s, or in no orbital, as between the atoms. Most metals' empty p shells aren't projected on, so their neighbours' counts and shares take in part of that weight.", "The d shell of La is wide enough to take in part of the neighbours' states, so its weight in the filled states and at the Fermi level can be too high.", "The f shell of La is empty in the free atom, so its count is mixed in from other states, and its weight in the filled states and at the Fermi level depends much on the projection.", "The remaining notes are on the crystal's structure and ground state.", "r²SCAN puts the magnetic metals Cr, Fe and Co too low in energy beside many of their compounds, so one that has been made can seem unstable, most of all where that element is among its competing phases.", "r²SCAN can give a metal moments that are too large, or that the real one lacks, and can choose the wrong order."], "structure": {"cell": {"a": 4.854, "c": 26.21}, "sites": [["La", "6c", 0, 0, 0.1393], ["Zr", "3a", 0, 0, 0], ["Co", "3b", 0, 0, 0.5], ["Co", "6c", 0, 0, 0.3289], ["Co", "18h", 0.1624, 0.8376, 0.4088]], "relaxed_in": "r²SCAN", "starting_structure": "a calculated one from the Alexandria database"}, "values": {"filled_shells": {"La 5d": {"electrons_per_atom": 2.7, "centre_eV": -2.53, "lower_mark_eV": -4.8, "upper_mark_eV": -0.7}, "La 4f": {"electrons_per_atom": 0.3, "centre_eV": -1.55, "lower_mark_eV": -3.4, "upper_mark_eV": -0.3}, "Zr 4d": {"electrons_per_atom": 3.0, "centre_eV": -2.64, "lower_mark_eV": -5.0, "upper_mark_eV": -0.5}, "Co 3d": {"electrons_per_atom": 7.8, "centre_eV": -2.45, "lower_mark_eV": -4.2, "upper_mark_eV": -0.8}}, "states_at_the_fermi_level_per_eV_per_atom": 0.95, "mean_states_per_eV_per_atom_in_ranges_from_the_fermi_level": {"−1.5 to 0 eV": 1.12, "−0.3 to 0 eV": 0.98, "0 to 0.3 eV": 0.98, "0 to 1.5 eV": 1.01}, "shares_at_the_fermi_level_percent": {"Co 3d": 74, "La 5d": 7, "Zr 4d": 6, "La 4f": 2, "the rest": 12}, "states_at_the_fermi_level_per_eV_per_atom_of_its_element": {"La 5d": 0.41, "La 4f": 0.11, "Zr 4d": 0.66, "Co 3d": 0.94}}, "ground_state": {"method": "r²SCAN", "program": "our DFT code", "energy_above_hull_meV_per_atom": 139, "magnetic_order": "ferrimagnetic"}, "notes_on_the_results": {"notes": ["Within 1.5 eV of the Fermi level the density of states, per eV and atom and averaged over about 0.1 eV, is highest (1.62) at −1.45 eV. Within 1.5 eV of the Fermi level it is lowest (0.86) at +0.50 eV."]}, "run_times": {"this_property": ["Our DFT code, r²SCAN single point with density of states (12 atoms, 9×9×9 k-mesh, 16×16×16 k-mesh for the density of states, spin-polarised): 6.2 min on 16 vCPUs (Intel Xeon)."]}}